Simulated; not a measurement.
{"formula": "SrTa2O6", "space_group": "C2/m", "property": "large polarons", "method": {"name": "r²SCAN, by Fröhlich's model and Feynman's solution of it, from the band masses, the Born charges and the vibrations at Γ", "program": "dft", "known_error": "In our tests on six simple semiconductors and halides, the electrons' coupling lay within 20% of the value that follows from measurements in five (listed by Devreese, arXiv:cond-mat/0004497) and was half of it in CuCl (whose measured phonon we took from memory), and holes, edges of d or f bands and compounds of Pb, Bi or Po weren't tested."}, "notes": ["Spin–orbit coupling is left out. Where an edge is made of the levels of Ta, other than s levels, it can change that carrier's mass severalfold, and the other values change with the mass.", "Masses are in electron masses, at the polar phonons' energy from each band edge, and α is the Fröhlich coupling. The model leaves out short-range forces, which can trap a carrier whatever its α.", "Here k is in the reciprocal vectors of the cell that is given.", "The remaining notes are on the crystal's structure and ground state.", "In a wide-gap oxide of Ti, V, Nb, Ta, Mo or W, the gap in r²SCAN is typically 0 to 15% below the measured edge of absorption, by our tests."], "values": {"electron_frohlich_coupling": 3.47, "electron_polaron_binding_meV": 243, "electron_polaron_mass_m_e": 3.3, "hole_frohlich_coupling": 3.72, "hole_polaron_binding_meV": 275, "hole_polaron_mass_m_e": null, "mean_longitudinal_polar_phonon_meV": 68}, "structure": {"cell": {"a": 9.982, "b": 3.864, "c": 7.558, "beta": 114.86}, "sites": [["Sr", "2a", 0, 0, 0], ["Ta", "4i", 0.1762, 0, 0.6171], ["O", "4i", 0.0129, 0, 0.6752], ["O", "4i", 0.3005, 0, 0.4363], ["O", "4i", 0.3258, 0, 0.8604]], "relaxed_in": "r²SCAN", "starting_structure": "a calculated one from the Alexandria database"}, "ground_state": {"method": "r²SCAN", "program": "dft", "energy_above_hull_meV_per_atom": 54, "magnetic_order": "none"}, "notes_on_the_results": {"notes": ["ε∞ is 3.61 and ε₀ is 12.2, and 1/ε∞ − 1/ε₀, as a mean over directions, is 0.193. The longitudinal polar modes that screen most lie between 33 and 107 meV. One mean stands for them only roughly.", "Electrons, at the zone-boundary point k = (1, 0, 0): the conductivity mass is 1.3, and α uses ⟨√m⟩² = 1.5. Summed over the polar modes, α is 3.47, and with a mean phonon of 66 meV the length √(ħ/2mω) is 6.2 Å. The polaron is bound by 243 meV, and its mass is 3.3. With the band's anisotropy, the coupling adds to the polaron's mass, to first order, as α = 4.35 would in a round band. By direction and band, the masses run from about 0.57 to 5.5 or more, so one mass stands for them only roughly.", "Holes, at the zone-boundary point k = (1, 0, 0): the conductivity mass is 1.6, and α uses ⟨√m⟩² = 1.8. Summed over the polar modes, α is 3.72, and with a mean phonon of 70 meV the length √(ħ/2mω) is 5.5 Å. The polaron is bound by 275 meV, and its mass is 5.2. With the band's anisotropy, the coupling adds to the polaron's mass, to first order, as α = 4.86 would in a round band. By direction and band, the masses run from about 0.73 to 12 or more, so one mass stands for them only roughly. So heavy a carrier, with so short a length, may really be a small polaron, which this model doesn't describe. The band is no ellipsoid, and by a rough estimate its warping could change the polaron's mass by over a fifth. So the polaron's mass counts as no value. Another valley at Γ, 0.09 eV further from the gap, is left out. By another interpolation of the bands, summed over the whole zone with any other valleys, the conductivity mass is about 2.0 instead.", "Each band within 0.12 eV of an edge is calculated out to 0.4 Å⁻¹ from it, and interpolated smoothly between the calculated directions. The conductivity mass is from the carriers' mean squared speed in those bands, by Boltzmann's weights. Their kT is set to two fifths of the phonons' energy, so that a parabolic band's current would be carried at that energy.", "For the coupling and the range of masses, a band is taken as a parabola in each direction, which understates α and the polaron's mass where it flattens further out. Where it doesn't reach the phonons' energy, the parabola is fitted where it comes nearest to that, and is rough. In the coupling, a split-off band counts by its Boltzmann factor at 300 K, or is left out if it's over 0.04 eV away and flat in some direction. A polaron's mass is the conductivity mass times the factor that Feynman's whole solution gives for the ellipsoid that best fits its band.", "The remaining notes are on the crystal's structure and ground state.", "The crystal lies 54 meV per atom above another structure of this formula, a measured one (COD 1534928) in space group Pnma."]}, "run_times": {"this_property": ["r²SCAN DFPT Γ-point phonons, permittivity and Born charges with their ground state (9 atoms, 72 k-points, further k-points of its own for the field's response): 18 s on 16 vCPUs (AMD EPYC).", "r²SCAN single point with band energies, 11 runs (9 atoms, 72 k-points): from 5 s to 23 s (both of those: bands at 17 k-points) on 4 vCPUs, summing to 2.0 min.", "Together these used 13 vCPU-minutes."]}}